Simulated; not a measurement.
{"formula": "YbPdPb", "space_group": "P-62m", "property": "surface energy and work function", "of": {"face": "(1 0 -1 0)", "termination": "half a plane of YbPdPb, with Pb at 1.86 Å beneath it as cut"}, "method": {"name": "r²SCAN on a slab", "program": "dft", "known_error": "In our r²SCAN tests, work functions were 0.2 eV too low on average and up to 0.7 (37 faces of 16 crystals), and five elements' mean surface energies within 21% of measurement; compounds' are untested."}, "notes": ["The surface stress is rough: in our test on one face of a metal, it went from 0.8 to 1.9 N/m with the mesh and the thickness.", "The cut leaves half of one plane on each side, and a face that ends in a whole plane can have very different values.", "The slab is bare and stoichiometric. A learned potential (PET-OMat) chose its cut and starting positions, from which r²SCAN relaxed it. A reconstruction may have been missed, and no other thickness was tried.", "The values leave out spin–orbit coupling.", "The remaining notes are on the crystal's structure and ground state.", "r²SCAN binds trivalent Yb too weakly, by about 0.6 eV for each Yb atom beyond its usual error, and divalent YbCl₂ by 0.4, in our tests against measurement. It also puts Yb's filled 4f levels too high, which narrows the gap of a compound of divalent Yb or closes it."], "caution": "The crystal's structure or ground state is in some doubt; see the notes after the results.", "structure": {"cell": {"a": 7.887, "c": 3.788}, "sites": [["Yb", "3f", 0.3979, 0, 0], ["Pd", "1a", 0, 0, 0], ["Pd", "2d", "1/3", "2/3", 0.5], ["Pb", "3g", 0.7282, 0, 0.5]], "relaxed_in": "r²SCAN", "starting_structure": "a calculated one from the Materials Project", "slab": {"atoms": 36, "thickness_A": 13.7, "surface_cell": {"a": 3.79, "b": 15.77, "gamma": 90.0}}}, "values": {"surface_energy_J_per_m2": 0.96, "work_function_eV": 3.77, "tensile_surface_stress_averaged_over_directions_N_per_m": 0.7, "outer_atoms_move_out_from_slab_middle_A": {"Pd": -0.3, "Pb": 0.15, "Yb": -0.36}}, "ground_state": {"method": "r²SCAN", "program": "dft", "energy_above_hull_meV_per_atom": 0, "magnetic_order": "none"}, "notes_on_the_results": {"notes": ["The cut breaks 13.4 Yb–Pb (3.36 Å), 13.4 Yb–Pd (3.07 to 3.14 Å) and 10.0 Pd–Pb (2.86 to 2.90 Å) bonds per nm², for the two new faces together.", "Another cut of this face gives 0.97 J/m², as the mean of its two sides.", "The remaining notes are on the crystal's structure and ground state.", "Learned potentials relaxed some other structures of this formula and put them higher, and DFT didn't calculate them, so one may still be lower.", "Spin–orbit coupling takes the ground state's density of states at the Fermi level from 1.00 to 2.64 per eV per atom. So large a change may come from a sharp peak, and is then unreliable."]}, "run_times": {"this_property": ["The learned potential PET-OMat, first guess at the structure, which DFT may not use (9 atoms): 13 s on 4 vCPUs (AMD EPYC).", "The learned potential PET-OMat, screening and relaxations of candidate slabs, 3 runs (at most 112 atoms): from 41 s (1 face) to 3.4 min (10 faces) on 16 vCPUs, summing to 5.2 min.", "r²SCAN relaxation in a fixed cell, 6 runs (cell with vacuum): from 36 s (18 atoms, 50 k-points, 5 steps) to 8.2 min (72 atoms, 15 k-points, 7 steps) on 16 vCPUs, summing to 14 min.", "r²SCAN single point, 8 runs: from 37 s (18 atoms, 105 k-points, cell with vacuum) to 6.3 min (72 atoms, 28 k-points, cell with vacuum) on 16 vCPUs (AMD EPYC), summing to 16 min.", "r²SCAN single point, 3 runs (9 atoms): from 2.1 min (1,020 k-points) to 2.5 min (1,176 k-points) on 4 vCPUs (AMD EPYC), summing to 6.7 min.", "Together these used 9.7 vCPU-hours.", "These runs were for 6 cuts of its faces together."]}}